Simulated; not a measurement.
{"formula": "SnS2", "space_group": "R-3m", "property": "point defect", "of": {"defect": "Cl on S's site", "site": ["S", "6c", 0, 0, 0.3606]}, "method": {"name": "HSE06 supercell at one k-point, with the atoms held where r²SCAN+rVV10 left them after a search in PBEsol, and corrected for its size", "program": "VASP 6.6.1, with our DFT code for the band gap and the permittivities, and pydefect 0.10.1 for the correction", "known_error": "Twenty donors' levels were 0.13 eV from measured ones on average, but the eight deeper than 0.1 eV were 0.3 off and the worst 1.2."}, "notes": ["VASP then ran HSE06 on three of the defect's structures and on the perfect cell, with the atoms held. Those are the states that were stable in r²SCAN or might become so, and the hybrid hasn't tested any other charge. The valence-band top is the perfect cell's highest level, moved by r²SCAN's step from its k-point to the true top, and the gap of 2.3 eV is HSE06's by our DFT code. These values leave out spin–orbit coupling, which hardly changes the ground state's gap.", "Only the nearest neighbours are listed, so longer bonds may be left out.", "The remaining notes are on the crystal's structure and ground state.", "The gap in r²SCAN+rVV10 is typically 20 to 30% too narrow, by our tests."], "caution": "Some of these results are doubtful; see the notes after them.", "structure": {"cell": {"a": 3.661, "c": 53.699}, "sites": [["Sn", "3a", 0, 0, 0], ["Sn", "6c", 0, 0, 0.4445], ["S", "6c", 0, 0, 0.1385], ["S", "6c", 0, 0, 0.2494], ["S", "6c", 0, 0, 0.3606]], "relaxed_in": "r²SCAN+rVV10", "starting_structure": "a calculated one from the Materials Cloud three-dimensional crystals database, as copied in the data set Massive Atomic Diversity"}, "values": {"host_band_gap_eV": 2.27, "stable_charges": [1, 0], "further_charges_may_be_stable": true, "transition_levels": [{"charges": "+1/0", "above_valence_band_eV": null, "below_conduction_band_eV": null}]}, "ground_state": {"method": "r²SCAN+rVV10", "program": "our DFT code", "energy_above_hull_meV_per_atom": 0, "magnetic_order": "none"}, "notes_on_the_results": {"notes": ["Charges from +1 to −1 were calculated, in a supercell of 63 atoms whose images lie 9.7 Å apart. There, at one mean-value k-point, away from Γ, VASP relaxed twelve defect structures with PBEsol, and then, with r²SCAN+rVV10, the best at each charge that the defect held. A relaxation stops, often at its first step in the second functional, once it is predicted to gain under 4 meV more in the first or 8 meV in the second, and that gain is counted. One that runs out of steps may have up to 50 meV left. The size correction (after Kumagai and Oba) uses a static permittivity of 5.6 to 16.9 by axis. Of three sites it is on the one that is lowest at a charge of +1, by 0.01 and 0.01 eV in PBEsol. Its other charges were started only there, and on another site its levels may differ.", "As the Fermi level rises through the gap, the defect's charge goes from +1 to 0. (+1/0) isn't settled: at a charge of 0, the study in r²SCAN, with self-interaction taken out, traps its electron, and the hybrid binds it less than that study does, and by under 0.6 eV if at all, on a structure from that study. It isn't known whether the defect can turn negative.", "Counting from the valence-band top, the study from r²SCAN+rVV10's energies, in the same gap, has (+1/0) at 1.84 eV. That study's energy at a charge of 0 isn't plain r²SCAN's, whose self-interaction tends to spread a carrier. The trapped electron's energy is taken from its orbital, as calculated in the same structure without that carrier. Not all of that study's levels are settled.", "At a charge of +1, it has 3 Sn at 2.72 to 2.75 Å, where S had 3 Sn at 2.57 Å.", "With self-interaction taken out, the study in r²SCAN traps an electron 0.42 eV from the conduction-band bottom, at a charge of 0. Methods can differ by half an eV or more on such a carrier, even on one structure.", "At a charge of −1 the extra electrons spread widely from each of the search's usual starting structures that settled in PBEsol, whose conduction band lies too low. So four distorted starting structures were relaxed again at a k-point where that band lies 0.60 eV higher. None gave a settled structure with those electrons localised in the gap. A DX centre isn't ruled out.", "These further numbers aren't settled. A state at a charge of 0 isn't counted, since a carrier is bound less than in r²SCAN with its self-interaction taken out. If it is counted, then by HSE06's own states, at +1 and 0, (+1/0) lies 0.20 eV below the conduction-band bottom.", "No starting structure put a second electron into the first one's distortion, so a state with two may lie lower than any here, which would deepen its level or add one."]}, "run_times": {"this_property": ["Our DFT code, r²SCAN single point, 2 runs (9 atoms): 4 s (49 k-points) and 8 s (200 k-points) on 4 vCPUs (AMD EPYC).", "Our DFT code, r²SCAN single point with band energies, 3 runs (9 atoms): from 6 s (49 k-points, bands at 28 k-points) to 8 s (49 k-points, bands at 39 k-points) on 4 vCPUs (AMD EPYC), summing to 21 s.", "Our DFT code, HSE06 single point with band energies (9 atoms, 49 k-points, bands at 2 k-points): 26 s on 16 vCPUs (AMD EPYC).", "Our DFT code, r²SCAN DFPT Γ-point phonons, permittivity and Born charges with their ground state (9 atoms, 100 k-points, further k-points of its own for the field's response): 23 s on 16 vCPUs (AMD EPYC).", "pydefect, finite-size charge corrections, 19 runs: 3 to 5 s each on 4 vCPUs, summing to 69 s.", "Its runs, timed or not, include those on the perfect crystal, and the semilocal search for the defect's structures."]}}